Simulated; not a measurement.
{"formula": "Cu2Cr3GeS8", "space_group": "R-3m", "property": "surface energy and work function", "of": {"face": "(0 1 -1 2)", "terminations": ["half a plane of Cu, with Cr2S4 at 1.21 Å beneath it as cut", "half a plane of Cu, with CrGeS4 at 1.26 Å beneath it as cut"]}, "method": {"name": "r²SCAN on a slab", "program": "dft", "known_error": "In our r²SCAN tests on four faces of Fe and Ni, work functions were 0.25 to 1.0 eV too low, and Fe's mean surface energy matched measurement; other magnets' are untested."}, "notes": ["The slab was started in the crystal's magnetic order, and no other was tried at the face.", "The surface stress is rough: in our test on one face of a metal, it went from 0.8 to 1.9 N/m with the mesh and the thickness.", "The moments are sizes, for each element's outermost atoms, however deep those lie. Each is within a sphere whose radius is about 0.4 of its atom's shortest bond, so a change in that bond at the face changes the value by that alone.", "The cut leaves half of one plane on each side, and a face that ends in a whole plane can have very different values.", "The cut breaks 6.1 Cr–S (2.39 to 2.40 Å), 4.1 Cu–S (2.26 to 2.27 Å) and 2.0 Ge–S (2.42 Å) bonds per nm², for the two new faces together.", "The slab's two sides differ, so its energy and stress are their means, and any pair of numbers is in the order of the terminations.", "The slab is bare and stoichiometric. A learned potential (PET-OMat) chose its cut and starting positions, from which r²SCAN relaxed it, with its middle held. A reconstruction may have been missed, and no other thickness was tried.", "The remaining notes are on the crystal's structure and ground state.", "Without a U, r²SCAN can turn an insulating sulfide or selenide with moments into a metal, as r²SCAN did GaV₄S₈ in our tests, though most such metals had no gap in HSE06 either.", "r²SCAN can give a metal moments that are too large, or that the real one lacks, and can choose the wrong order."], "caution": "Some of these results are doubtful; see the notes after them.", "values": {"mean_surface_energy_J_per_m2": 0.69, "work_function_eV": [5.79, 5.76], "mean_tensile_surface_stress_averaged_over_directions_N_per_m": 0.5, "outer_atoms_move_out_from_slab_middle_A": [{"Cu": -1.89}, {"Cu": -1.65}], "moment_within_spheres_of_topmost_atoms_μB": [{"Cr": 2.51}, {"Cr": 2.54}], "their_moment_within_spheres_in_the_crystal_μB": [{"Cr": 2.68}, {"Cr": 2.68}]}, "structure": {"cell": {"a": 6.971, "c": 17.23}, "sites": [["Cu", "6c", 0, 0, 0.3728], ["Cr", "9d", 0.5, 0, 0.5], ["Ge", "3a", 0, 0, 0], ["S", "6c", 0, 0, 0.2417], ["S", "18h", 0.1578, 0.8422, 0.0867]], "relaxed_in": "r²SCAN", "starting_structure": "a guess, made by putting other elements into another crystal's structure, and relaxing or resizing it with learned potentials", "slab": {"atoms": 84, "thickness_A": 14.8, "surface_cell": {"a": 6.97, "b": 14.03, "gamma": 90.0}}}, "ground_state": {"method": "r²SCAN", "program": "dft", "energy_above_hull_meV_per_atom": 0, "magnetic_order": "antiferromagnetic"}, "notes_on_the_results": {"notes": ["Relaxing forms new Cu–S bonds of 2.29 Å in place of severed ones.", "It moves Cu atoms by up to 1.9 Å, so the values are of a face that has rearranged, and may no longer end as it was cut.", "Another cut of this face gives 0.67 J/m², as the mean of its two sides."]}, "run_times": {"this_property": ["The learned potential PET-OMat, first guess at the structure, which DFT may not use (28 atoms): 11 s on 4 vCPUs (AMD EPYC).", "The learned potential PET-OMat, screening and relaxations of candidate slabs, 4 runs: from 78 s (at most 96 atoms, 1 face) to 5.7 min (at most 96 atoms, 7 faces) on 16 vCPUs, summing to 10 min.", "r²SCAN relaxation in a fixed cell, 6 runs (spin-polarised, cell with vacuum): from 51 s (28 atoms, 36 k-points, 5 steps) to 12 min (84 atoms, 18 k-points, 6 steps) on 16 vCPUs, summing to 28 min.", "r²SCAN single point, 10 runs (spin-polarised): from 22 s (28 atoms, 64 k-points, cell with vacuum) to 9.6 min (84 atoms, 32 k-points, cell with vacuum) on 16 vCPUs, summing to 38 min.", "Together these used 20 vCPU-hours.", "These runs were for 6 cuts of its faces together."]}}